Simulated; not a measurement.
{"formula": "Cs3GaS3", "space_group": "C2/m", "property": "band gap under pressure", "method": {"name": "r²SCAN+rVV10, from cells of slightly less and more volume with the shape and atoms relaxed, at 0 K", "program": "dft", "known_error": "In our tests of r²SCAN on nine mostly stiff crystals without moments, the gap's dE/d ln V was on average 1.0 eV from the measured one and its dE/dP 7 meV per GPa, though a soft crystal's error per GPa can be many times that."}, "notes": ["The remaining notes are on the crystal's structure and ground state.", "The gap in r²SCAN+rVV10 is typically 20 to 30% too narrow, by our tests."], "caution": "Some of these results are doubtful; see the notes after them.", "values": {"gap_slope_with_pressure_meV_per_GPa": 190, "gap_slope_with_log_volume_eV": -3.36, "least_direct_gap_slope_with_log_volume_eV": -3.36, "hydrostatic_bulk_modulus_GPa": 17.7}, "structure": {"cell": {"a": 9.095, "b": 13.268, "c": 8.226, "beta": 105.31}, "sites": [["Cs", "4g", 0, 0.175, 0], ["Cs", "4h", 0, 0.2643, 0.5], ["Cs", "4i", 0.3847, 0, 0.1536], ["Ga", "4i", 0.159, 0, 0.6518], ["S", "4i", 0.1027, 0, 0.3556], ["S", "8j", 0.218, 0.3611, 0.2245]], "relaxed_in": "r²SCAN+rVV10", "starting_structure": "a calculated one, made by putting other elements into a structure from the Materials Project or the Crystallography Open Database and relaxing it with the learned potential PET-OMat"}, "ground_state": {"method": "r²SCAN+rVV10", "program": "dft", "energy_above_hull_meV_per_atom": 0, "band_gap_eV": 3.14, "magnetic_order": "none"}, "notes_on_the_results": {"notes": ["With 2% less and more volume (steps of 0.02 in ln V), and the shape and atoms relaxed, the pressure changes by +0.36 and −0.35 GPa, which is a bulk modulus of 17.7 GPa. Each 1% of volume changes a by 0.35%, b by 0.77% and c by −0.15%, and the angles too.", "The r²SCAN+rVV10 gap changes by +67 meV when squeezed and by −67 meV when stretched, so dE/d ln V is −3.36 eV and dE/dP is 189.9 meV per GPa.", "The gap stays direct, so the least direct gap has nearly the same slope.", "Its elastic constants didn't settle whether the structure is mechanically stable, and these results are for it with its symmetry kept."]}, "run_times": {"this_property": ["r²SCAN+rVV10 relaxation in a fixed cell, 9 runs (14 atoms, 84 k-points): from 8 s (2 steps) to 71 s (3 steps) on 16 vCPUs, summing to 3.9 min.", "r²SCAN+rVV10 single point with band energies, 3 runs (14 atoms, 3×3×3 k-mesh, bands at 50 k-points): 6 to 17 s each on 16 vCPUs, summing to 34 s.", "Together these used 71 vCPU-minutes."]}}